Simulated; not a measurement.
{"formula": "CaPtGa", "space_group": "Pnma", "property": "surface energy and work function", "of": {"face": "(0 0 1)", "termination": "Ca, with Pt at 0.62 Å beneath it as cut"}, "method": {"name": "r²SCAN on a slab", "program": "dft", "known_error": "In our r²SCAN tests, work functions were 0.2 eV too low on average and up to 0.7 (37 faces of 16 crystals), and five elements' mean surface energies within 21% of measurement; compounds' are untested."}, "notes": ["The surface stress is rough: in our test on one face of a metal, it went from 0.8 to 1.9 N/m with the mesh and the thickness.", "The cut breaks 19.1 Ca–Ga (3.11 to 3.12 Å), 12.7 Ca–Pt (3.04 Å) and 6.4 Pt–Ga (2.59 Å) bonds per nm², for the two new faces together.", "The slab is bare and stoichiometric. A learned potential (PET-OMat) chose its cut and starting positions, from which r²SCAN relaxed it. A reconstruction may have been missed, and no other thickness was tried.", "The values leave out spin–orbit coupling."], "values": {"surface_energy_J_per_m2": 1.14, "work_function_eV": 2.71, "tensile_surface_stress_averaged_over_directions_N_per_m": 1.2, "outer_atoms_move_out_from_slab_middle_A": {"Ca": 0.0}}, "structure": {"cell": {"a": 7.094, "b": 4.423, "c": 7.572}, "sites": [["Ca", "4c", 0.0133, 0.25, 0.1872], ["Pt", "4c", 0.2939, 0.25, 0.8945], ["Ga", "4c", 0.1629, 0.25, 0.575]], "relaxed_in": "r²SCAN", "starting_structure": "a measured one from the Crystallography Open Database", "slab": {"atoms": 24, "thickness_A": 15.1, "surface_cell": {"a": 4.42, "b": 7.09, "gamma": 90.0}}}, "ground_state": {"method": "r²SCAN", "program": "dft", "energy_above_hull_meV_per_atom": 0, "magnetic_order": "none"}, "run_times": {"this_property": ["The learned potential PET-OMat, first guess at the structure, which DFT may not use (12 atoms): 15 s on 4 vCPUs (AMD EPYC).", "The learned potential PET-OMat, screening and relaxations of candidate slabs, 3 runs (at most 112 atoms): from 60 s (1 face) to 5.3 min (14 faces) on 16 vCPUs (AMD EPYC), summing to 7.4 min.", "r²SCAN relaxation in a fixed cell (24 atoms, 36 k-points, cell with vacuum, 5 steps): 4 s on one H100 GPU.", "r²SCAN single point, 6 runs: from 19 s (12 atoms, 936 k-points) to 52 s (24 atoms, 104 k-points, cell with vacuum) on 16 vCPUs (AMD EPYC), summing to 3.3 min.", "r²SCAN relaxation in a fixed cell, 2 runs (24 atoms, cell with vacuum, 4 steps): 24 s (45 k-points) and 43 s (54 k-points) on 16 vCPUs (AMD EPYC).", "Together these used 3.2 vCPU-hours and 4 s of an H100.", "These runs were for 3 cuts of its faces together."]}}